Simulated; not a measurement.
{"formula": "C10H8N8", "space_group": "P-1", "property": "relaxed structure and formation energy", "method": {"name": "r²SCAN+rVV10", "program": "dft", "known_error": "On molecular and organic crystals with hydrogen in our tests, none with a Hubbard U, it put 14 formation energies 0.1 eV per atom below their measured enthalpies, and made volumes 5% too small, on average. Its competing phases and elements may have used any of our builds. Put on one zero, their energies agreed within 0.13 meV per atom in nine of ten, but about one magnetic run in fifty ended in another state."}, "notes": ["The hull is built from a list of measured and predicted phases of these elements, in the same method. Most of those were relaxed by a learned potential and then loosely by DFT, which in a few left the potential's cell as it was.", "The formation energy leaves out zero-point energy, which matters with so much hydrogen, and in our tests those of compounds rich in N–H bonds lay 0.06 to 0.19 eV per atom below their measured enthalpies.", "The cohesive energy is relative to free atoms, and not to free molecules.", "An organic compound can lie far above the hull and still keep, since its bonds change only over high barriers.", "The groups are judged by their atoms' distances, and leave out bonds to metals.", "A label such as C1 counts that element's sites, in the structure's order.", "The formation energy is relative to graphite, H₂ molecules and N₂ molecules.", "Our list of phases has no other structure of this formula, so none was compared.", "In a crystal of molecules, the gap in r²SCAN+rVV10 was typically 35 to 45% narrower than by G₀W₀ in our tests."], "values": {"formation_energy_eV_per_atom": 0.11, "energy_above_hull_meV_per_atom": 288, "cohesive_energy_eV_per_atom": 5.05, "band_gap_eV": 2.82, "gap_is_direct": true, "least_direct_gap_eV": 2.82, "density_g_per_cm3": 1.67, "volume_Å3_per_atom": 9.21, "magnetic_order": "none", "covalent_groups_of_non_metals_per_formula_unit": {"C10H8N8": 1}, "dimensions_of_bonding": 0, "is_polar": false, "nearest_neighbours_Å": {"H–N": 1.02, "C–H": 1.08, "C–N": 1.33}, "neighbours": {"C1 and C6": "1 N at 1.34 Å and 2 C at 1.40 to 1.45 Å", "C2, C3, C5, C8, C9 and C10": "1 H at 1.08 to 1.09 Å, 1 N at 1.33 to 1.34 Å and 1 C at 1.39 to 1.40 Å (N–C–C 121 to 122°)", "C4 and C7": "2 N at 1.33 to 1.37 Å and 1 C at 1.45 Å", "H1, H4, H5, H6, H7 and H8": "1 C at 1.08 to 1.09 Å", "H2": "1 N at 1.02 Å, facing 1 N at 2.34 Å (N–H···N 114°)", "H3": "1 N at 1.02 Å, facing 1 N at 2.03 Å (N–H···N 131°)", "N1, N3, N5 and N8": "2 C at 1.33 to 1.34 Å (116 to 117° apart)", "N2": "2 C at 1.36 and 1.37 Å and 1 N at 1.39 Å", "N4": "2 H at 1.02 Å (111° apart) and 1 N at 1.39 Å", "N6 and N7": "1 C at 1.33 Å and 1 N at 1.34 Å (C–N–N 108°)"}, "lowest_mixture_of_other_formulas": [{"formula": "C3H6N6", "space_group": "P2_1/c", "share_of_atoms": 0.769, "formation_energy_eV_per_atom": -0.23}, {"formula": "C", "share_of_atoms": 0.231}], "energy_above_that_mixture_meV_per_atom": 288}, "structure": {"cell": {"a": 6.16, "b": 6.502, "c": 12.774, "alpha": 83.64, "beta": 80.08, "gamma": 72.21}, "sites": [["C", "2i", 0.0112, 0.2429, 0.4998], ["C", "2i", 0.0689, 0.2304, 0.9648], ["C", "2i", 0.1246, 0.1926, 0.5897], ["C", "2i", 0.1423, 0.2243, 0.3939], ["C", "2i", 0.2221, 0.7167, 0.3033], ["C", "2i", 0.2378, 0.2361, 0.1085], ["C", "2i", 0.2394, 0.2211, 0.2225], ["C", "2i", 0.2639, 0.2536, 0.8973], ["C", "2i", 0.3343, 0.6747, 0.3924], ["C", "2i", 0.4323, 0.2644, 0.0405], ["H", "2i", 0.078, 0.7822, 0.0677], ["H", "2i", 0.195, 0.7806, 0.7687], ["H", "2i", 0.2687, 0.7144, 0.6416], ["H", "2i", 0.2711, 0.258, 0.8118], ["H", "2i", 0.3109, 0.1283, 0.5811], ["H", "2i", 0.3184, 0.6969, 0.2235], ["H", "2i", 0.423, 0.7189, 0.9268], ["H", "2i", 0.5207, 0.6229, 0.3845], ["N", "2i", 0.008, 0.2152, 0.6876], ["N", "2i", 0.0541, 0.2498, 0.3006], ["N", "2i", 0.0541, 0.2207, 0.0705], ["N", "2i", 0.1758, 0.6886, 0.7135], ["N", "2i", 0.2193, 0.6923, 0.4907], ["N", "2i", 0.3708, 0.18, 0.3725], ["N", "2i", 0.4307, 0.1769, 0.2664], ["N", "2i", 0.4457, 0.2721, 0.9355]], "relaxed_in": "r²SCAN+rVV10", "before_relaxation": {"source": "a measured one from the Crystallography Open Database", "space_group": "P-1", "cell": {"a": 6.251, "b": 6.79, "c": 12.781, "alpha": 85.94, "beta": 80.65, "gamma": 72.41}, "sites": [["C", "2i", 0.0144, 0.2413, 0.4991], ["C", "2i", 0.0777, 0.2276, 0.9646], ["C", "2i", 0.1229, 0.1907, 0.5883], ["C", "2i", 0.1447, 0.222, 0.393], ["C", "2i", 0.2146, 0.7177, 0.3059], ["C", "2i", 0.2418, 0.2346, 0.1083], ["C", "2i", 0.2431, 0.2193, 0.2227], ["C", "2i", 0.2638, 0.2565, 0.8994], ["C", "2i", 0.3229, 0.6725, 0.3933], ["C", "2i", 0.428, 0.2666, 0.0419], ["H", "2i", 0.0432, 0.7838, 0.0659], ["H", "2i", 0.1821, 0.7631, 0.7688], ["H", "2i", 0.2478, 0.706, 0.6515], ["H", "2i", 0.2654, 0.2622, 0.8264], ["H", "2i", 0.2804, 0.14, 0.5792], ["H", "2i", 0.3007, 0.6987, 0.2388], ["H", "2i", 0.4523, 0.7185, 0.9279], ["H", "2i", 0.4807, 0.6274, 0.3836], ["N", "2i", 0.0097, 0.2121, 0.686], ["N", "2i", 0.0602, 0.248, 0.2998], ["N", "2i", 0.0633, 0.2154, 0.0695], ["N", "2i", 0.17, 0.6868, 0.7159], ["N", "2i", 0.2111, 0.6906, 0.4917], ["N", "2i", 0.3688, 0.1764, 0.3734], ["N", "2i", 0.4297, 0.174, 0.2664], ["N", "2i", 0.4416, 0.2765, 0.9374]]}}, "measured": ["Measured at an unlisted temperature: a = 6.251 Å, b = 6.790 Å, c = 12.781 Å, α = 85.94°, β = 80.65° and γ = 72.41° (Li et al., Crystal Growth & Design, 2010; COD 4501650). The relaxed volume is 6.1% smaller. In the measured cell, the relaxed fractional coordinates put every atom but H within 0.08 Å of its measured place, and every H within 0.25 Å. A measured place of H is often rough, above all where it was found with X-rays, which hardly see H and put it too near the atom that it is bonded to."], "notes_on_the_results": {"notes": ["DFT reaches this structure both by itself and after a learned potential has taken the relaxation's first steps. No distortion of lower symmetry was looked for, except any that an order of spins or orbitals brings, so the crystal may be unstable against one.", "Its volume ends 6% smaller than in the measured structure from which it began. The calculation leaves out thermal and zero-point expansion.", "The strongest bonds, judged by their lengths, form separate C₁₀H₈N₈ groups, and the shortest contact between those is H–H at 2.21 Å. Between atoms other than H it is N–N at 2.88 Å.", "No moments survive from a start with parallel spins.", "The band gap is direct, at the zone-boundary point k = (0.5, 0.5, 0.5). The conduction bands are as low at a point near k = (0.38, 0.6, 0.44), to within 0.01 eV. Here k is in the reciprocal axes of the conventional cell."]}, "run_times": {"relaxation_and_ground_state": ["The learned potential PET-MAD, first guess at the structure, which DFT may not use (52 atoms): 42 s on 4 vCPUs (AMD EPYC).", "r²SCAN+rVV10 single point, 2 runs (52 atoms, 24 k-points, spin-polarised): 14 to 19 s each on 16 vCPUs.", "r²SCAN+rVV10 relaxation, 5 runs (52 atoms): from 13 s (18 k-points, 3 steps) to 35 s (24 k-points, 16 steps) on 16 vCPUs (AMD EPYC), summing to 1.9 min.", "r²SCAN+rVV10 single point with band energies, 3 runs (52 atoms, 24 k-points): from 7 s (bands at 15 k-points) to 22 s (bands at 114 k-points) on 16 vCPUs (AMD EPYC), summing to 44 s.", "Together these used 54 vCPU-minutes."]}}